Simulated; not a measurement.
{"formula": "IrSbSe", "space_group": "P2_13", "property": "piezoelectric response", "method": {"name": "r²SCAN, from the Berry phases and stresses of strained cells, the Born charges and the vibrations at Γ, at 0 K", "program": "dft", "known_error": "In our tests of r²SCAN on three crystals like wurtzite, d₃₃ was 2 to 20% from the measured one, and a soft crystal's coefficients, or those whose electrons' and atoms' parts largely cancel, can be much further off."}, "notes": ["The coefficients are the independent ones of one domain, in Voigt's notation, with x along a and y in the plane of a and b. e is for a held strain, and d for a free crystal.", "The values leave out spin–orbit coupling.", "The remaining notes are on the crystal's structure and ground state.", "The gap in r²SCAN is typically 20 to 30% too narrow, by our tests."], "structure": {"cell": {"a": 6.229}, "sites": [["Ir", "4a", 0.254, 0.254, 0.254], ["Sb", "4a", 0.626, 0.626, 0.626], ["Se", "4a", 0.8703, 0.8703, 0.8703]], "relaxed_in": "r²SCAN", "starting_structure": "a calculated one from the Materials Project"}, "values": {"largest_longitudinal_e_C_per_m2": 0.1, "largest_longitudinal_d_pC_per_N": 0.7, "largest_shear_d_pC_per_N": 1.2, "size_of_hydrostatic_d_pC_per_N": 0.0, "largest_longitudinal_g_mV_m_per_N": 3.7, "largest_thickness_coupling_k2_percent": 0.0, "largest_shear_thickness_coupling_k2_percent": 0.1, "largest_clamped_film_e31f_C_per_m2": 0.11, "largest_harvesting_figure_GPa": 0.1, "e_C_per_m2": {"e14": -0.09}, "d_pC_per_N": {"d14": -1.2}, "elastic_constants_GPa": {"C11": 293, "C12": 67.9, "C44": 77.6}}, "ground_state": {"method": "r²SCAN", "program": "dft", "energy_above_hull_meV_per_atom": 0, "magnetic_order": "none"}, "notes_on_the_results": {"notes": ["The longitudinal e is largest in size along [111], at −0.10 C/m². Of that, +0.08 comes from the electrons with the atoms held, and −0.18 from the atoms' shifts, to which the vibration at 191 cm⁻¹ (56% Se and 36% Sb, by kinetic energy) gives −0.31.", "A plate's most nearly longitudinal thickness vibration has a coupling k² of under 0.1%, however the plate is cut. A shear thickness vibration's k² is up to 0.1%, with the normal along (x, y, z) = (0.71, 0.00, 0.71). Its motion is along (x, y, z) = (0.00, 1.00, 0.00), with an e of 0.09 C/m² in size and a stiffness at zero field of 77.6 GPa. The static permittivity along that normal is 20.4.", "In a film that its substrate holds in the plane, the transverse coefficient e₃₁,f, which is the charge on its faces for a stretch in the plane, is up to 0.11 C/m² in size, with the film's normal along (x, y, z) = (0.39, 0.39, 0.83). With that normal, e₃₁,f is +0.11 C/m² for a stretch along (x, y, z) = (0.71, −0.71, 0.00), against +0.02 for one across that. Of the +0.11, −0.08 comes from the electrons with the atoms held, and +0.19 from the atoms' shifts, to which the vibration at 191 cm⁻¹ (56% Se and 36% Sb, by kinetic energy) gives +0.32. The harvesting figure e₃₁,f²/ε is up to 0.1 GPa, with the normal along (x, y, z) = (0.39, 0.39, 0.83), where the film's relative permittivity is 20.4.", "In size, the largest longitudinal d is 0.7 pC/N, along [111]. The largest voltage coefficient g of a plate with electrodes on its faces, which is d over the free crystal's permittivity, both along its normal, is 3.7 mV m/N, along [111]. The largest shear coefficient of any cut is 1.2 pC/N in size, with the field along [001], and the shear in the plane normal to the field. The crystal isn't polar, so an equal pressure on all sides gives no polarisation."]}, "run_times": {"this_property": ["r²SCAN DFPT Γ-point phonons, permittivity and Born charges with their ground state (12 atoms, 54 k-points, 54-point k-mesh for the density and further k-points of its own for the field's response): 41 s on 16 vCPUs (AMD EPYC).", "r²SCAN single point with Berry-phase polarisation (12 atoms, 6×6×6 k-mesh): 47 s on 4 vCPUs (AMD EPYC).", "r²SCAN single point with Berry-phase polarisation, 2 runs (12 atoms, 6×6×6 k-mesh): 52 to 61 s each on 16 vCPUs (AMD EPYC).", "Together these used 44 vCPU-minutes."]}}